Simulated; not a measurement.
{"formula": "InBrCl2", "space_group": "P-1", "property": "electric field gradients and quadrupole couplings", "method": {"name": "r²SCAN+rVV10", "program": "dft", "known_error": "In our tests on 74 crystals, 83 quadrupole couplings of various elements lay typically 10% from the measured ones, and within 25% four times in five, though small ones can be far off."}, "notes": ["The gradients are for atoms at rest. Vzz is the tensor's principal value of largest size. A coupling is the size of eQVzz/h, for the isotope's tabulated quadrupole moment Q (Stone, IAEA, INDC(NDS)-0833, 2021). A site's number counts its element's sites in the structure's order.", "Spin–orbit coupling is left out, which can move the gradients at and beside In. In our tests it moved some heavy elements' by next to nothing, and Bi's in Bi₂Se₃ by over half.", "The remaining notes are on the crystal's structure and ground state.", "The gap of a halide in r²SCAN+rVV10 is typically 25 to 35% too narrow, by our tests."], "structure": {"cell": {"a": 6.415, "b": 6.555, "c": 7.126, "alpha": 90.77, "beta": 116.61, "gamma": 119.08}, "sites": [["In", "2i", 0.1678, 0.3346, 0.0005], ["Br", "2i", 0.0088, 0.0841, 0.2545], ["Cl", "2i", 0.3021, 0.7205, 0.2381], ["Cl", "2i", 0.3398, 0.567, 0.7643]], "relaxed_in": "r²SCAN+rVV10", "starting_structure": "a calculated one from the Open Quantum Materials Database"}, "values": {"sites": {"In": {"Vzz_1e21_V_per_m2": 0.74, "asymmetry": 0.23, "isotope": "115In", "quadrupole_coupling_size_MHz": 13.7, "highest_NQR_line_MHz": 2.28}, "Br": {"Vzz_1e21_V_per_m2": -29.3, "asymmetry": 0.32, "isotope": "79Br", "quadrupole_coupling_size_MHz": 219, "highest_NQR_line_MHz": 111}, "Cl1": {"Vzz_1e21_V_per_m2": -12.6, "asymmetry": 0.44, "Vzz_axis": "at 90° to its shortest bond (to In)", "isotope": "35Cl", "quadrupole_coupling_size_MHz": 24.9, "highest_NQR_line_MHz": 12.8}, "Cl2": {"Vzz_1e21_V_per_m2": -12.6, "asymmetry": 0.45, "Vzz_axis": "at 90° to its shortest bond (to In)", "isotope": "35Cl", "quadrupole_coupling_size_MHz": 24.8, "highest_NQR_line_MHz": 12.8}}}, "ground_state": {"method": "r²SCAN+rVV10", "program": "dft", "energy_above_hull_meV_per_atom": 2, "magnetic_order": "none"}, "notes_on_the_results": {"notes": ["By Löwdin's projections, Cl1's p orbital along the axis of Vzz holds 1.94 electrons, and the two across it 1.73 each on average; Cl2's p orbital along the axis of Vzz holds 1.94 electrons, and the two across it 1.73 each on average. These counts move charge from anions to cations, so they compare only between sites with like neighbours, and to about 0.03 electron. In our tests such counts followed large changes of a gradient, but not always those of about 10%."]}, "run_times": {"this_property": ["r²SCAN+rVV10 single point with electric field gradients (8 atoms, 210 k-points): 8 s on 16 vCPUs (Intel Xeon).", "r²SCAN+rVV10 single point (8 atoms, 210 k-points): 12 s on 16 vCPUs (Intel Xeon).", "Together these used 5.3 vCPU-minutes."]}}